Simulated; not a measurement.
{"formula": "MgSnO3", "space_group": "R3c", "property": "Seebeck coefficient against doping and temperature", "of": {"carriers": "electrons"}, "method": {"name": "Boltzmann equation at a constant relaxation time, on r²SCAN's bands with spin–orbit coupling", "program": "The DFT code and BoltzTraP2 26.3.1"}, "notes": ["BoltzTraP2 interpolated the bands from 140 k-points that symmetry leaves distinct, and misses further points near the edges by about 2 meV.", "Each mass is that of one parabolic band with as many electrons and the same conductivity or Seebeck coefficient.", "The values without an axis are for grains of all orientations side by side.", "While one sign of carrier conducts, the coefficient depends on how the relaxation time changes with energy, and not on its length. The second set of values has scattering in proportion to the density of states, which in doped crystals missed measurements by more, nearly always falling short, and sometimes had the wrong sign.", "The highest power factor is sought among the dopings of 10¹⁷ to 10²¹ per cm³ that give the coefficient the carriers' own sign, and leave the Fermi level within 0.5 eV of the gap.", "Doping only moves the Fermi level in the static crystal's bands, which is crude at 10²¹ per cm³. Phonon drag and polarons are left out, and whether the crystal can be so doped or so heated isn't calculated.", "The remaining notes are on the crystal's structure and ground state.", "The gap in r²SCAN is typically 20 to 30% too narrow, by our tests."], "caution": "Some of these results are doubtful; see the notes after them.", "values": {"net_doping_per_cm3": [1e+18, 1e+19, 1e+20, 1e+21], "seebeck_coefficient_microvolt_per_K": {"300 K": [-349, -165, -47, null], "600 K": [-440, -247, -90, null], "900 K": [-494, -299, -126, null]}, "seebeck_coefficient_with_scattering_by_density_of_states_microvolt_per_K": {"300 K": [-300, -125, -27, null], "600 K": [-389, -199, -55, null], "900 K": [-442, -248, -83, null]}, "seebeck_coefficient_by_axis_microvolt_per_K": {"a": {"300 K": [-349, -165, -47, null], "600 K": [-440, -247, -89, null], "900 K": [-494, -298, -126, null]}, "c": {"300 K": [-349, -165, -47, null], "600 K": [-440, -247, -90, null], "900 K": [-494, -299, -127, null]}}, "conductivity_over_relaxation_time_1e18_per_ohm_m_s": {"300 K": [0.085, 0.83, 7.6, null], "600 K": [0.081, 0.81, 7.5, null], "900 K": [0.078, 0.78, 7.3, null]}, "conductivity_over_relaxation_time_by_axis_1e18_per_ohm_m_s": {"a": {"300 K": [0.083, 0.82, 7.5, null], "600 K": [0.08, 0.79, 7.4, null], "900 K": [0.077, 0.77, 7.2, null]}, "c": {"300 K": [0.087, 0.86, 7.9, null], "600 K": [0.084, 0.83, 7.8, null], "900 K": [0.081, 0.81, 7.6, null]}}, "fermi_level_above_the_conduction_band_bottom_eV": {"300 K": [-0.04, 0.04, 0.23, null], "600 K": [-0.13, 0.0, 0.21, null], "900 K": [-0.25, -0.06, 0.2, null]}, "conductivity_mass_in_electron_masses": {"300 K": [0.33, 0.34, 0.37, null], "600 K": [0.35, 0.35, 0.38, null], "900 K": [0.36, 0.36, 0.38, null]}, "seebeck_mass_in_electron_masses": {"300 K": [0.32, 0.33, 0.34, null], "600 K": [0.33, 0.33, 0.34, null], "900 K": [0.33, 0.34, 0.34, null]}, "highest_power_factor_over_relaxation_time_1e10_W_per_m_K2_s": {"300 K": 2.3, "600 K": 6.5, "900 K": 12}, "doping_at_that_power_factor_per_cm3": {"300 K": 2e+19, "600 K": 4e+19, "900 K": 9e+19}, "seebeck_coefficient_at_that_power_factor_microvolt_per_K": {"300 K": -131, "600 K": -136, "900 K": -136}, "gap_of_these_bands_eV": 3.19}, "structure": {"cell": {"a": 5.238, "c": 14.04}, "sites": [["Mg", "6a", 0, 0, 0], ["Sn", "6a", 0, 0, 0.2091], ["O", "18b", 0.0355, 0.3635, 0.2741]], "relaxed_in": "r²SCAN", "starting_structure": "a calculated one from the Alexandria database"}, "ground_state": {"method": "r²SCAN", "program": "dft", "energy_above_hull_meV_per_atom": 6, "magnetic_order": "none"}, "notes_on_the_results": {"notes": ["The bands have a gap of 3.19 eV, against a gap of 3.18 eV without spin–orbit coupling.", "Within 0.3 eV of their bottom, the conduction bands have minima at Γ (one valley).", "A null Seebeck coefficient at one doping is where the Fermi level would lie over 0.5 eV beyond the gap, which wasn't calculated."], "on_the_method": {"known_error": "In our only tests with gaps over 1 eV in r²SCAN, on three oxides and TiCoSb, whose gaps reach 2.2 eV, it fell short of all 14 measured coefficients, typically by a third."}}, "run_times": {"this_property": ["r²SCAN+SOC single point with band energies, 3 runs (10 atoms, 108 k-points): from 9 s (bands at 22 k-points) to 19 s (bands at 110 k-points) on 16 vCPUs (AMD EPYC), summing to 41 s.", "BoltzTraP2, band interpolation and Boltzmann transport (10 atoms, 20 bands, 140 irreducible k-points): 17 s on 4 vCPUs (Intel Xeon).", "BoltzTraP2, band interpolation and search for valleys (10 atoms, 20 bands, 140 irreducible k-points): 4 s on 4 vCPUs (Intel Xeon).", "Together these used 12 vCPU-minutes."]}}